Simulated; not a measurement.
{"formula": "Bi4CdS7", "space_group": "Cm", "property": "relaxed structure and formation energy", "method": {"name": "r²SCAN+rVV10", "program": "dft"}, "notes": ["A learned potential took the relaxation's first steps, and DFT finished it. No distortion of lower symmetry was looked for, except any that an order of spins or orbitals brings, so the crystal may be unstable against one.", "The values with spin–orbit coupling rest on a further run, with no atom moved. All the others leave it out. In our tests on four compounds of Pb, formation energies lay 0.12 eV per atom below measured enthalpies on average without the coupling, and 0.03 below with it.", "The hull is built from a list of measured and predicted phases of these elements, in the same method. Most of those were relaxed by a learned potential and then loosely by DFT, which in a few left the potential's cell as it was.", "Without spin–orbit coupling, which lowers free atoms of Tl, Pb, Bi and Po, the cohesive energy is too high.", "A label such as Bi1 counts that element's sites, in the structure's order.", "Our list of phases has no other structure of this formula, so none was compared.", "Without spin–orbit coupling, the gap in r²SCAN+rVV10 of a compound of Pb, Bi or Po can be far wider than the real one, as it is in PbTe and Bi₂Te₃.", "With spin–orbit coupling a gap in r²SCAN+rVV10 is usually too narrow, so it needn't be nearer the real one than the gap without."], "structure": {"cell": {"a": 13.098, "b": 3.982, "c": 11.919, "beta": 105.36}, "sites": [["Bi", "2a", 0, 0, 0], ["Bi", "2a", 0.1424, 0, 0.4301], ["Bi", "2a", 0.3084, 0, 0.1533], ["Bi", "2a", 0.6599, 0, 0.7474], ["Cd", "2a", 0.894, 0, 0.5678], ["S", "2a", 0.0261, 0, 0.7715], ["S", "2a", 0.2746, 0, 0.6399], ["S", "2a", 0.3455, 0, 0.9448], ["S", "2a", 0.531, 0, 0.5316], ["S", "2a", 0.6598, 0, 0.0376], ["S", "2a", 0.7612, 0, 0.3671], ["S", "2a", 0.9605, 0, 0.2133]], "relaxed_in": "r²SCAN+rVV10", "before_relaxation": {"source": "a calculated one from the Alexandria database", "space_group": "Cm", "cell": {"a": 13.321, "b": 4.028, "c": 12.128, "beta": 104.96}, "sites": [["Bi", "2a", 0, 0, 0], ["Bi", "2a", 0.1352, 0, 0.43], ["Bi", "2a", 0.3065, 0, 0.1457], ["Bi", "2a", 0.6485, 0, 0.7414], ["Cd", "2a", 0.8853, 0, 0.5678], ["S", "2a", 0.0172, 0, 0.7692], ["S", "2a", 0.263, 0, 0.6378], ["S", "2a", 0.3484, 0, 0.9437], ["S", "2a", 0.5226, 0, 0.5309], ["S", "2a", 0.6591, 0, 0.0313], ["S", "2a", 0.7533, 0, 0.3702], ["S", "2a", 0.9553, 0, 0.2098]]}}, "values": {"formation_energy_eV_per_atom": -0.495, "energy_above_hull_meV_per_atom": 15, "cohesive_energy_eV_per_atom": 3.25, "band_gap_eV": 1.4, "gap_is_direct": false, "least_direct_gap_eV": 1.43, "density_g_per_cm3": 6.5, "volume_Å3_per_atom": 24.98, "magnetic_order": "none", "formation_energy_with_spin_orbit_eV_per_atom": -0.387, "band_gap_with_spin_orbit_eV": 0.65, "least_direct_gap_with_spin_orbit_eV": 0.69, "dimensions_of_bonding": 3, "is_polar": true, "nearest_neighbours_Å": {"Cd–S": 2.56, "Bi–S": 2.64}, "neighbours": {"Bi1": "6 S at 2.73 to 2.84 Å [BiS₆ octahedron, angles 83 to 100°]", "Bi2": "6 S at 2.64 to 3.02 Å [BiS₆ octahedron, uneven bonds, angles 83 to 98°]", "Bi3": "7 S (5 at 2.66 to 2.87 and 2 at 3.42 Å)", "Bi4": "5 S (1 at 2.68, 2 at 2.72 and 2 at 2.98 Å) [3 more S at 3.46 to 3.52 Å]", "Cd": "6 S at 2.56 to 2.80 Å [CdS₆ octahedron, angles 81 to 99°]", "S1": "1 Cd at 2.58 Å and 3 Bi (2 at 2.72 and 1 at 2.83 Å)", "S2": "3 Bi (1 at 2.64 and 2 at 2.98 Å) and 2 Cd at 2.80 Å", "S3": "3 Bi (1 at 2.66 and 2 at 2.79 Å)", "S4": "3 Bi (1 at 2.68 and 2 at 2.91 Å) and 2 Cd at 2.79 Å", "S5": "4 Bi (2 at 2.84 and 2 at 2.87 Å)", "S6": "1 Cd at 2.56 Å and 4 Bi (2 at 2.75 and 2 at 3.42 Å)", "S7": "4 Bi (1 at 2.73, 2 at 2.77 and 1 at 3.02 Å)"}, "shortest_distances_of_other_pairs_Å": {"Bi–Cd": 3.83, "Bi–Bi": 3.97, "Cd–Cd": 3.98}, "lowest_mixture_of_other_formulas": [{"formula": "Bi2CdS4", "space_group": "C2/m", "share_of_atoms": 0.583, "formation_energy_eV_per_atom": -0.55, "structure_is_by_analogy": true}, {"formula": "Bi2S3", "space_group": "Pnma", "share_of_atoms": 0.417, "formation_energy_eV_per_atom": -0.454, "structure_is_from": "the Materials Project"}], "energy_above_that_mixture_meV_per_atom": 15}, "notes_on_the_results": {"notes": ["Through its 5 to 7 S, each Bi shares faces with 0 to 2 Bi, edges with 4 to 5 Bi and 0 to 3 Cd, and corners with 2 to 6 Bi and 1 to 2 Cd. Through its 6 S, Cd shares edges with 6 Bi and 2 Cd, and corners with 7 Bi.", "The formation energy is relative to rhombohedral Bi, hcp Cd and orthorhombic S₈.", "No moments survive from a start with parallel spins.", "The band gap is indirect, from a point near k = (0, 0.26, 0.48) to the zone-boundary point k = (1, 0, −0.5). The least direct gap lies at the zone-boundary point k = (1, 0, −0.5). Here k is in the reciprocal axes of the conventional cell."], "on_the_method": {"known_error": "On compounds with a large volume per atom in our tests, it missed measured formation enthalpies by 0.06 eV per atom and volumes by 1.7% on average. Its competing phases and elements may have used any of our builds. Put on one zero, their energies agreed within 0.13 meV per atom in nine of ten, but about one magnetic run in fifty ended in another state."}}, "run_times": {"relaxation_and_ground_state": ["The learned potential PET-MAD, first guess at the structure, which DFT may not use (12 atoms): 19 s on 4 vCPUs (AMD EPYC).", "r²SCAN+rVV10 single point, 2 runs (12 atoms): 12 s (25 k-points) and 24 s (36 k-points, spin-polarised) on 4 vCPUs (Intel Xeon).", "r²SCAN+rVV10 relaxation, 2 runs (12 atoms): 8 s (120 k-points, 2 steps) and 10 s (36 k-points, 8 steps) on 16 vCPUs.", "r²SCAN+rVV10 single point with band energies, 2 runs (12 atoms, 36 k-points): 5 s (bands at 31 k-points) and 9 s (bands at 98 k-points) on 16 vCPUs (AMD EPYC).", "r²SCAN+rVV10 single point with band energies (12 atoms, 36 k-points, bands at 15 k-points): 20 s on 4 vCPUs (Intel Xeon).", "r²SCAN+rVV10+SOC single point with band energies, 2 runs (12 atoms, 25 k-points): 6 s (bands at 9 k-points) and 9 s (with a search for the band edges over many further k-points) on 16 vCPUs (AMD EPYC).", "Together these used 18 vCPU-minutes."]}}